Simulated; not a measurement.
{"formula": "Na8CmSi6O18", "space_group": "R-3m", "property": "band gap", "method": {"name": "HSE06, without phonons or spin–orbit coupling", "program": "dft", "known_error": "We have no test on such magnets, and in our tests on four magnetic dioxides of actinides HSE06 missed the measured gap by 0.3 eV on average."}, "notes": ["HSE06 with spin–orbit coupling isn't set up here for magnets.", "Coordinates of k are in the reciprocal axes of the conventional cell.", "The remaining notes are on the crystal's structure and ground state.", "Nearly all the compounds of Cm from which the hull is built are copies of like elements' compounds, so a missing competing phase is likelier than usual.", "A partly filled 5f shell has several states in r²SCAN, and a calculation can end in one that is up to 0.1 eV per atom above the lowest, with another gap and another ranking of the magnetic orders.", "The ground state's moments on curium are the spins alone, without the orbital moments that spin–orbit coupling brings. The real moments on curium, and their order, may be quite different, or they may vanish.", "r²SCAN puts the filled 5f levels of curium too high and the empty ones too low, so the real gap may be much wider than r²SCAN's, as it was by 1.5 to 2 eV in our tests of three dioxides.", "The ground state's two gaps alone don't show whether spin–orbit coupling has inverted the bands.", "r²SCAN can choose the wrong magnetic order, or give one to a crystal that really has none."], "caution": "The crystal's structure or ground state is in some doubt; see the notes after the results.", "structure": {"cell": {"a": 10.498, "c": 13.254}, "sites": [["Na", "6c", 0, 0, 0.2494], ["Na", "9d", 0.5, 0, 0.5], ["Na", "9e", 0.5, 0, 0], ["Cm", "3a", 0, 0, 0], ["Si", "18h", 0.149, 0.851, 0.5674], ["O", "18g", 0.2505, 0, 0.5], ["O", "18h", 0.0954, 0.9046, 0.1048], ["O", "18h", 0.1127, 0.8873, 0.6759]], "relaxed_in": "r²SCAN", "starting_structure": "a guess, made by putting other elements into another crystal's structure, with its cell estimated from like compounds, by learned potentials and a fit to DFT's volumes"}, "values": {"band_gap_eV": 1.41, "gap_type": "direct", "valence_top_at": "zone-boundary point k = (0, 0, 1.5)", "conduction_bottom_at": "zone-boundary point k = (0, 0, 1.5)", "least_direct_gap_eV": 1.41, "band_gap_with_spin_orbit_eV": null}, "ground_state": {"method": "r²SCAN", "program": "dft", "energy_above_hull_meV_per_atom": 27, "band_gap_eV": 0.17, "band_gap_with_spin_orbit_eV": 0.12, "magnetic_order": "ferromagnetic", "kind_of_order_is_decided_in_this_method": false}, "notes_on_the_results": {"notes": ["Both edges belong to the majority spin.", "The remaining notes are on the crystal's structure and ground state.", "The magnetic order is undecided, since the lowest states are too close to rank with confidence. The spins lie 7.5 Å or more apart and hardly couple, so they would be paramagnetic at all but the lowest temperatures.", "The gap depends on the order: in r²SCAN and on the same k-points, another state, with opposed spins and no net moment, has a gap that is 0.09 eV wider."]}, "run_times": {"this_property": ["HSE06 single point with band energies, 2 runs (33 atoms, 3×3×3 k-mesh, bands at 3 k-points, spin-polarised): 5.2 to 6.4 min each on 16 vCPUs (Intel Xeon).", "PBEsol+U single point, 2 runs (33 atoms, 2×2×2 k-mesh, spin-polarised): 16 to 18 s each on 4 vCPUs (Intel Xeon).", "PBEsol+U search for the lowest filling of the orbitals (33 atoms, 2×2×2 k-mesh, spin-polarised, light settings): 4.8 min on 4 vCPUs (Intel Xeon).", "Together these used 3.4 vCPU-hours."]}}